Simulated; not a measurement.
{"formula": "ZnBeO2", "space_group": "I-42d", "property": "lattice thermal conductivity", "of": {"temperature_K": 600}, "method": {"name": "the phonons' Boltzmann equation with three-phonon, four-phonon and isotope scattering, and wave-like tunnelling between branches, on forces from r²SCAN", "program": "The DFT code, phono3py 4.13 and FourPhonon 1.3, with our own scripts for the force constants", "known_error": "In our test of r²SCAN near 300 K on 44 crystals that are bonded in three dimensions, it lay typically 13% above single crystals' measured values and 50% above polycrystals', and one in ten was off by a factor of 2."}, "notes": ["Zn and Be are ordered here on sites with like surroundings, over which a real sample may mix them at random. The conductivity is the ordered model's. Scattering by disorder is left out, so the disordered alloy's may be several times lower, above all where it mixes unlike masses.", "The conductivity is a mean over directions, for the perfect lattice as it is at 0 K, whether or not that survives to this temperature.", "The force constants were fitted to the forces in 140 randomly displaced supercells, with Born charges found by perturbation theory with r²SCAN.", "The strongest bonds set the cubic forces' share, which says little of a loosely held atom.", "The carriers' medians are weighted by the heat that each mode carries, and that of the free path needn't be the product of the other two. These medians follow whichever modes still carry the heat, so more scattering can raise them.", "Branches are counted from the lowest at each wavevector.", "The phonons' mesh has 1,210 wavevectors, and a listed mode's share of the heat is that of all its equivalent wavevectors together. The modes nearest Γ also stand for the longer waves that the mesh misses, so their shares, and those of the lowest frequencies, depend on the mesh.", "Tunnelling between branches is in the conductivity, and is left out of the shares of the heat and of the medians.", "The grains' walls are taken to scatter every phonon.", "Wavevectors q are in the reciprocal axes of the conventional cell.", "The remaining notes are on the crystal's structure and ground state.", "The gap in r²SCAN is typically 20 to 30% too narrow, by our tests."], "structure": {"cell": {"a": 4.256, "c": 7.915}, "sites": [["Zn", "4a", 0, 0, 0], ["Be", "4b", 0, 0, 0.5], ["O", "8d", 0.312, 0.25, 0.125]], "relaxed_in": "r²SCAN", "starting_structure": "a calculated one from the Materials Project"}, "values": {"conductivity_W_per_m_K": 11, "conductivity_by_axis_W_per_m_K": {"a": 12, "b": 12, "c": 9.8}, "isotopically_pure_conductivity_W_per_m_K": 11, "conductivity_in_100_nm_grains_W_per_m_K": 6.6, "frequency_below_which_heat_is_carried_in_100_nm_grains_cm-1": {"50%": 103, "90%": 500}, "percent_of_heat_by_the_lowest_three_branches_in_100_nm_grains": 71, "lattice_thermal_diffusivity_mm2_per_s": 2.7, "isochoric_heat_capacity_MJ_per_m3_K": 4.1, "heat_carriers": {"median_free_path_nm": 51, "median_speed_km_per_s": 4.0, "median_lifetime_ps": 12, "percent_of_heat_capacity_that_carries_half_the_heat": 0.43}, "frequency_below_which_heat_is_carried_cm-1": {"50%": 78, "90%": 378}, "percent_of_heat_by_frequency_cm-1": {"0 to 100": 65, "100 to 200": 23, "200 to 300": 0, "300 to 400": 3, "400 to 500": 3, "500 to 600": 3, "over 600": 3}, "percent_of_heat_by_branch": {"1": 36, "2": 21, "3": 25, "4": 2, "5": 2, "6": 1, "7 to 24": 12}, "modes_that_carry_the_most_heat": [{"branch": 1, "at": "q = (1/11, 0, 0)", "equivalent_wavevectors": 4, "frequency_cm-1": 29, "speed_km_per_s": 4.1, "lifetime_ps": 190, "percent_of_heat": 10.1}, {"branch": 3, "at": "q = (1/11, 0, 0)", "equivalent_wavevectors": 4, "frequency_cm-1": 53, "speed_km_per_s": 7.3, "lifetime_ps": 39, "percent_of_heat": 6.6}, {"branch": 3, "at": "q = (1/11, 0, 1/5)", "equivalent_wavevectors": 8, "frequency_cm-1": 84, "speed_km_per_s": 7.0, "lifetime_ps": 15, "percent_of_heat": 4.5}, {"branch": 2, "at": "q = (1/11, 0, 0)", "equivalent_wavevectors": 4, "frequency_cm-1": 35, "speed_km_per_s": 4.8, "lifetime_ps": 42, "percent_of_heat": 3.1}, {"branch": 3, "at": "q = (1/11, 1/11, 0)", "equivalent_wavevectors": 4, "frequency_cm-1": 78, "speed_km_per_s": 7.3, "lifetime_ps": 21, "percent_of_heat": 3.1}, {"branch": 1, "at": "q = (1/11, 0, 1/5)", "equivalent_wavevectors": 8, "frequency_cm-1": 34, "speed_km_per_s": 3.0, "lifetime_ps": 47, "percent_of_heat": 2.6}, {"branch": 3, "at": "q = (0, 0, 1/5)", "equivalent_wavevectors": 2, "frequency_cm-1": 55, "speed_km_per_s": 6.2, "lifetime_ps": 28, "percent_of_heat": 2.1}, {"branch": 2, "at": "q = (1/11, 1/11, 1/5)", "equivalent_wavevectors": 8, "frequency_cm-1": 52, "speed_km_per_s": 4.0, "lifetime_ps": 23, "percent_of_heat": 1.9}], "heat_capacity_weighted_anharmonic_linewidth_percent_of_frequency": 2.2, "cubic_forces_at_classical_thermal_displacements_percent_of_harmonic": 22, "four_phonon_percent_of_heat_carrying_phonons_scattering": 9, "tunnelling_percent_of_conductivity": 5}, "ground_state": {"method": "r²SCAN", "program": "dft", "energy_above_hull_meV_per_atom": 43, "magnetic_order": "none"}, "notes_on_the_results": {"notes": ["The conductivity would be 10% higher without four-phonon scattering, and unchanged in the relaxation-time approximation.", "Our own correction for the longest sound waves, which phono3py's mesh samples poorly, gives 16% of the conductivity.", "Tunnelling isn't calculated again for the mean values without four-phonon scattering, with one isotope of each element and in grains, but is held at 0.56 W/(m K).", "By the fitted force constants, the lowest optical mode at Γ is 174 cm⁻¹, moving the atoms mostly perpendicular to c, with 88% of its kinetic energy on Zn and 11% on O; and the lowest mode of the waves that double the cell, at q = (1/2, 1/2, 0), is 113 cm⁻¹, with 88% of its kinetic energy on Zn and 11% on O.", "A separate calculation of its harmonic spectrum, by frozen waves, found no imaginary mode at its own wavevectors."]}, "run_times": {"this_property": ["Drawing of randomly displaced supercells: 1 s on 4 vCPUs (AMD EPYC).", "r²SCAN single point, 144 runs: from 6 s (24 atoms, 12 k-points) to 15 s (40 atoms, 12 k-points) on 4 vCPUs (AMD EPYC), summing to 24 min.", "r²SCAN DFPT permittivity and Born charges with their ground state (8 atoms, 128 k-points, further k-points of its own for the field's response): 9 s on 4 vCPUs (Intel Xeon 6975P-C).", "phono3py and FourPhonon, phonon Boltzmann transport with three-phonon scattering and randomly sampled four-phonon processes, after a fit of force constants to given forces (8 atoms, 1,210 three-phonon q-points): 2.9 min on 16 vCPUs (AMD EPYC).", "Together these used 2.4 vCPU-hours."]}}